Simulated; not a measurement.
{"formula": "CsVO(SO4)2", "space_group": "P2_1/c", "property": "spin–orbit splittings at the band edges", "method": {"name": "r²SCAN with spin–orbit coupling", "program": "dft", "known_error": "In our tests on 11 semiconductors with no atom heavier than tellurium, r²SCAN's split-off energies were typically 5% under the measured ones (in Carrier and Wei, arXiv:cond-mat/0403409), while its gaps are usually too narrow, and its spin splittings have had only one test against measurement (Sakano et al., arXiv:1205.3005)."}, "notes": ["The bands, and so the gap, were made self-consistent with spin–orbit coupling, with no atom moved.", "The crystal has an inversion, which with time reversal keeps every level twofold, so no band's spins are split.", "Coordinates of k are in the reciprocal axes of the conventional cell.", "The remaining notes are on the crystal's structure and ground state.", "In our tests on thirteen oxides of pentavalent V, the gap in r²SCAN was from 13% narrower than the measured one to 30% wider, and more often wider."], "values": {"r²SCAN_gap_without_the_coupling_eV": 2.08, "r²SCAN_gap_with_the_coupling_eV": 2.08, "valence_top_at": "zone-boundary point k = (0.5, 0, 0)", "conduction_bottom_at": "Γ", "valence_spin_splitting_meV": 0, "valence_spin_splitting_coefficient_α_eV_Å": 0, "conduction_spin_splitting_meV": 0, "conduction_spin_splitting_coefficient_α_eV_Å": 0}, "structure": {"cell": {"a": 9.919, "b": 8.922, "c": 10.234, "beta": 115.14}, "sites": [["Cs", "4e", 0.0364, 0.1809, 0.1909], ["V", "4e", 0.491, 0.1576, 0.7903], ["S", "4e", 0.2568, 0.5949, 0.1049], ["S", "4e", 0.3169, 0.1219, 0.0223], ["O", "4e", 0.1578, 0.0978, 0.9517], ["O", "4e", 0.1636, 0.6937, 0.1423], ["O", "4e", 0.1844, 0.5184, 0.9688], ["O", "4e", 0.3271, 0.0185, 0.727], ["O", "4e", 0.3521, 0.1933, 0.1675], ["O", "4e", 0.3754, 0.2132, 0.9406], ["O", "4e", 0.3889, 0.6821, 0.1029], ["O", "4e", 0.3948, 0.5278, 0.5524], ["O", "4e", 0.437, 0.6139, 0.8122]], "relaxed_in": "r²SCAN", "starting_structure": "a calculated one from the Materials Cloud three-dimensional crystals database, as copied in the data set Massive Atomic Diversity"}, "ground_state": {"method": "r²SCAN", "program": "dft", "energy_above_hull_meV_per_atom": 0, "magnetic_order": "none"}, "notes_on_the_results": {"notes": ["Without the coupling, neither edge is a threefold level that lies clear of the other bands, so no split-off energy is given."]}, "run_times": {"this_property": ["r²SCAN+SOC single point with band energies (52 atoms, 16 k-points, with a search for the band edges over many further k-points): 47 s on 16 vCPUs (AMD EPYC)."]}}